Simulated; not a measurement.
{"formula": "Zn(H2PO2)2", "space_group": "Pmma", "property": "refractive index and optical absorption", "method": {"name": "r²SCAN+rVV10 by independent particles, moved to HSE06's gap, without excitons, local fields, phonons or spin–orbit coupling", "program": "dft", "known_error": "In our tests on 54 crystals with direct gaps over 1.2 eV, it missed the refractive index measured below the gap by 3% on average, while Abbe numbers were about a quarter too high, and absorption near the edge was often only half the measured."}, "notes": ["Local fields would lower the index and the absorption most for light polarised perpendicular to its layers. In our tests on four layered semiconductors, that index less the one within the layers was 0.2 to 0.6 too high, so a large birefringence may be half the real one, and a small one many times too small or of the wrong sign.", "Coordinates of k are in the reciprocal axes of the conventional cell.", "The remaining notes are on the crystal's structure and ground state.", "The gap in r²SCAN+rVV10 is typically 20 to 30% too narrow, by our tests."], "structure": {"cell": {"a": 6.372, "b": 5.358, "c": 7.234}, "sites": [["Zn", "2a", 0, 0, 0], ["H", "4j", 0.0736, 0.5, 0.2624], ["H", "4k", 0.25, 0.2074, 0.5], ["P", "2e", 0.25, 0, 0.6196], ["P", "2f", 0.25, 0.5, 0.1456], ["O", "4i", 0.0461, 0, 0.7271], ["O", "4k", 0.25, 0.2612, 0.0318]], "relaxed_in": "r²SCAN+rVV10", "starting_structure": "a calculated one from the Materials Project"}, "values": {"refractive_index_at_long_wavelengths": 1.64, "electronic_permittivity": 2.68, "refractive_index_at_589_nm": 1.66, "refractive_index_at_589_nm_by_polarisation": {"along a": 1.65, "along b": 1.65, "along c": 1.66}, "birefringence_at_long_wavelengths": 0.006, "birefringence_at_589_nm": 0.007, "abbe_number": 55, "onset_of_direct_absorption_at_1_per_μm_eV": 5.99, "onset_above_band_gap_eV": 0.23, "onset_of_direct_absorption_at_10_per_μm_eV": 7.18, "direct_absorption_at_589_nm_per_μm": 0, "efficiency_of_an_ideal_solar_cell_0.5_μm_thick_by_direct_absorption_percent": 0.0}, "ground_state": {"method": "r²SCAN+rVV10", "program": "dft", "energy_above_hull_meV_per_atom": 47, "magnetic_order": "none"}, "notes_on_the_results": {"notes": ["Every transition is moved up by 1.11 eV, which makes the least direct gap 5.95 eV, as in HSE06. The band gap in HSE06 is 5.76 eV, and without phonons nothing is absorbed between the two.", "The transition across r²SCAN+rVV10's least direct gap, at a point near k = (0, 0, 0.12), is weak: its Kane energy 2|p|²/m is 0.57 eV, as a mean over polarisations (0.00 along a, 1.7 along b and 0.00 along c). The first transition at that point whose mean Kane energy is 1 eV or more lies 1.32 eV higher.", "Some polarisation reaches 1 per μm at 5.95 eV, and at 6.50 eV all of them do, a spread of 0.55 eV. By axis, it is first reached at 6.13 eV along a, 5.95 eV along b and 6.50 eV along c.", "Up to 13 eV, the mean ε₂, smoothed, has peaks of 2.5 at 8.6 eV, 2.6 at 9.6 eV and 3.2 at 11.6 eV.", "The onsets share the error of HSE06's gap. In our tests on crystals other than halides to which it gave 4 to 6 eV, HSE06 missed 14 measured band gaps by 0.4 eV on average, nearly always too narrow, and 28 edges of absorption by as much, either way."]}, "run_times": {"this_property": ["HSE06 single point with band energies (22 atoms, 24 k-points, bands at 5 k-points): 13 s on 16 vCPUs (Intel Xeon).", "r²SCAN+rVV10 single point with independent-particle optics, 2 runs (22 atoms, 72 k-points): 20 s (1 k-point for the optics, 38 empty bands) and 2.2 min (58 empty bands) on 4 vCPUs (AMD EPYC).", "Together these used 14 vCPU-minutes."]}}